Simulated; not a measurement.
{"formula": "SrGaO(BO3)", "space_group": "Pccn", "property": "electronic permittivity and Born charges", "method": {"name": "HSE06 perturbation theory, with the ions held, on the structure from r²SCAN", "program": "dft", "known_error": "In our tests of HSE06 on 19 crystals without moments, the electronic permittivity was typically 2% from the measured one, and at worst 35% too low."}, "notes": ["The indices and the reflectance, at normal incidence, hold well below the gap and above the vibrations, and the polarisability is by Clausius and Mossotti's relation. A single permittivity is a mean over directions, and the single index and the reflectance follow from the mean electronic permittivity. The principal indices are listed lowest first, and the birefringence is their spread.", "Tensors have x along a and y in the plane of a and b, and a Born tensor is that of the atom at its site's listed position, with a row for each direction of the field. An element's sites are numbered in the structure's order.", "The structure's stability wasn't tested in HSE06.", "The remaining notes are on the crystal's structure and ground state.", "The gap in r²SCAN is typically 20 to 30% too narrow, by our tests."], "values": {"electronic_permittivity": 2.64, "refractive_index": 1.62, "principal_refractive_indices": [1.584, 1.631, 1.657], "birefringence": 0.073, "reflectance_below_the_gap": 0.057, "electronic_polarisability_Å3_per_formula_unit": 8.39, "electronic_permittivity_tensor": [[2.66, 0, 0], [0, 2.51, 0], [0, 0, 2.75]], "born_charges_e": [{"site": "Sr", "mean": 2.49, "tensor": [[2.45, -0.06, -0.01], [-0.07, 2.53, 0.07], [0.01, 0.05, 2.48]]}, {"site": "Ga", "mean": 2.59, "tensor": [[2.65, 0.03, 0.23], [-0.02, 2.18, -0.02], [0.27, 0.01, 2.94]]}, {"site": "B", "mean": 2.07, "tensor": [[2.25, -1.0, -0.01], [-1.07, 1.26, -0.11], [-0.06, -0.14, 2.69]]}, {"site": "O1", "mean": -1.71, "tensor": [[-1.78, 0.61, -0.36], [0.55, -1.16, 0.33], [-0.24, 0.3, -2.2]]}, {"site": "O2", "mean": -1.73, "tensor": [[-1.97, 0.64, 0.45], [0.62, -1.17, -0.26], [0.4, -0.24, -2.05]]}, {"site": "O3", "mean": -1.92, "tensor": [[-2.31, -0.57, -0.03], [-0.58, -1.92, 0.02], [-0.02, 0.02, -1.51]]}, {"site": "O4", "mean": -1.79, "tensor": [[-1.31, 0.18, 0.07], [0.14, -1.73, -0.07], [0.04, -0.05, -2.35]]}]}, "structure": {"cell": {"a": 8.943, "b": 15.324, "c": 5.809}, "sites": [["Sr", "8e", 0.1171, 0.1489, 0.1121], ["Ga", "8e", 0.2387, 0.5512, 0.1292], ["B", "8e", 0.019, 0.6437, 0.8671], ["O", "8e", 0.0708, 0.6177, 0.0818], ["O", "8e", 0.0969, 0.6236, 0.6676], ["O", "8e", 0.1113, 0.1893, 0.6484], ["O", "8e", 0.2259, 0.0196, 0.8812]], "relaxed_in": "r²SCAN", "starting_structure": "a measured one from the Crystallography Open Database"}, "ground_state": {"method": "r²SCAN", "program": "dft", "energy_above_hull_meV_per_atom": 0, "magnetic_order": "none"}, "run_times": {"this_property": ["HSE06 single point (56 atoms, 4 k-points): 30 s on 16 vCPUs (AMD EPYC).", "HSE06 DFPT permittivity and Born charges with their ground state (56 atoms, 4 k-points, further k-points of its own for the field's response): 2.5 min on 32 vCPUs (AMD EPYC).", "Together these used 87 vCPU-minutes."]}}